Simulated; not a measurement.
{"formula": "Mg2GaCrN4", "space_group": "Pmn2_1", "property": "relaxed structure and formation energy", "method": {"name": "r²SCAN", "program": "dft", "known_error": "On compounds other than oxides and halides in our tests, it missed measured formation enthalpies by 0.06 eV per atom and volumes by 1.6% on average. Its competing phases and elements may have used any of our builds. Put on one zero, their energies agreed within 0.13 meV per atom in nine of ten, but about one magnetic run in fifty ended in another state."}, "notes": ["A learned potential took the relaxation's first steps, and DFT finished it. No distortion of lower symmetry was looked for, except any that an order of spins or orbitals brings, so the crystal may be unstable against one.", "The hull is built from a list of measured and predicted phases of these elements, in the same method. Most of those were relaxed by a learned potential and then loosely by DFT, which in a few left the potential's cell as it was.", "In our tests the cohesive energies of 22 transition metals missed by 0.4 eV per atom on average, and a compound carries its elements' errors in proportion.", "A label such as N1 counts that element's sites, in the structure's order.", "Our list of phases has no other structure of this formula, so none was compared.", "r²SCAN can choose the wrong magnetic order, or give one to a crystal that really has none."], "caution": "Some of these results are doubtful; see the notes after them.", "structure": {"cell": {"a": 6.383, "b": 5.697, "c": 5.163}, "sites": [["Mg", "4b", 0.2485, 0.1697, 0], ["Ga", "2a", 0, 0.3466, 0.4964], ["Cr", "2a", 0, 0.666, 0.9934], ["N", "2a", 0, 0.3752, 0.119], ["N", "2a", 0, 0.6558, 0.6511], ["N", "4b", 0.2382, 0.8148, 0.0931]], "relaxed_in": "r²SCAN", "before_relaxation": {"source": "a calculated one from the Alexandria database", "space_group": "Pmn2_1", "cell": {"a": 6.444, "b": 5.739, "c": 5.219}, "sites": [["Mg", "4b", 0.2487, 0.1709, 0], ["Ga", "2a", 0, 0.3458, 0.4968], ["Cr", "2a", 0, 0.6668, 0.9944], ["N", "2a", 0, 0.3756, 0.1191], ["N", "2a", 0, 0.6552, 0.6525], ["N", "4b", 0.2376, 0.8158, 0.0938]]}}, "values": {"formation_energy_eV_per_atom": -0.75, "energy_above_hull_meV_per_atom": 70, "cohesive_energy_eV_per_atom": 4.36, "band_gap_eV": 0.39, "gap_is_direct": false, "least_direct_gap_eV": 0.57, "density_g_per_cm3": 4.0, "volume_Å3_per_atom": 11.73, "magnetic_order": "ferromagnetic", "kind_of_order_is_decided_in_this_method": true, "net_moment_μB_per_formula_unit": 1.0, "dimensions_of_bonding": 3, "is_polar": true, "nearest_neighbours_Å": {"Cr–N": 1.77, "Ga–N": 1.93, "Mg–N": 2.04}, "neighbours": {"Mg": "4 N at 2.04 to 2.10 Å [MgN₄ tetrahedron, angles 102 to 117°]", "Ga": "4 N (1 at 1.93, 1 at 1.96 and 2 at 1.97 Å) [GaN₄ tetrahedron, angles 107 to 116°]", "Cr": "4 N (1 at 1.77, 1 at 1.78 and 2 at 1.82 Å) [CrN₄ tetrahedron, angles 107 to 114°]", "N1": "1 Cr at 1.78 Å, 1 Ga at 1.96 Å and 2 Mg at 2.06 Å", "N2": "1 Cr at 1.77 Å, 1 Ga at 1.93 Å and 2 Mg at 2.04 Å", "N3": "1 Cr at 1.82 Å, 1 Ga at 1.97 Å and 2 Mg at 2.08 and 2.10 Å"}, "shortest_distances_of_other_pairs_Å": {"Ga–Cr": 3.15, "Mg–Cr": 3.15, "Mg–Mg": 3.17, "Mg–Ga": 3.18}, "lowest_mixture_of_other_formulas": [{"formula": "Mg3CrN4", "space_group": "Pmn2_1", "share_of_atoms": 0.667, "formation_energy_eV_per_atom": -0.878, "structure_is_from": "Alexandria"}, {"formula": "GaN", "space_group": "P6_3mc", "share_of_atoms": 0.25, "formation_energy_eV_per_atom": -0.653, "structure_is_from": "the Materials Project"}, {"formula": "CrN", "space_group": "Fm-3m", "share_of_atoms": 0.083, "formation_energy_eV_per_atom": -0.862, "structure_is_from": "the Materials Project"}], "energy_above_that_mixture_meV_per_atom": 70}, "notes_on_the_results": {"notes": ["Through its 4 N, Mg shares corners with 4 Mg (Mg–N–Mg 100 to 104°), 4 Ga and 4 Cr. Through its 4 N, Ga shares corners with 8 Mg and 4 Cr. Through its 4 N, Cr shares corners with 8 Mg and 4 Ga.", "The formation energy is relative to hcp Mg, α-Ga, antiferromagnetic bcc Cr and N₂ molecules.", "The band gap is indirect, from a point near k = (0.31, 0.5, 0) to a point near k = (0.5, 0.1, 0.49). Both edges of the gap belong to the majority spin. The least direct gap within one spin lies at a point near k = (0.25, 0.5, 0). Here k is in the reciprocal axes of the conventional cell.", "Without a U, the gap in r²SCAN of a compound with moments on an open d shell can be several times too narrow."]}, "run_times": {"relaxation_and_ground_state": ["The learned potential PET-OMat, first guess at the structure, which DFT may not use (16 atoms): 11 s on 4 vCPUs (AMD EPYC).", "r²SCAN single point, 6 runs (16 atoms): from 14 s (96 k-points, light settings) to 25 s (128 k-points, spin-polarised, light settings) on 4 vCPUs (AMD EPYC), summing to 2.0 min.", "r²SCAN single point, 20 runs (spin-polarised): from 9 s (16 atoms, 96 k-points, light settings) to 67 s (64 atoms, 64 k-points) on 16 vCPUs (AMD EPYC), summing to 6.6 min.", "r²SCAN relaxation (16 atoms, 96 k-points, spin-polarised, 5 steps): 18 s on 16 vCPUs (AMD EPYC).", "r²SCAN single point with band energies, 3 runs (16 atoms, 256 k-points, spin-polarised): from 16 s (bands at 20 k-points) to 25 s (bands at 144 k-points) on 16 vCPUs (AMD EPYC), summing to 64 s.", "Together these used 2.3 vCPU-hours."]}}